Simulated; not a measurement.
{"formula": "Cu2Cd3P10", "space_group": "R3m", "property": "orbital make-up of the electronic states", "method": {"name": "r²SCAN, with Löwdin's projections of the states", "program": "our DFT code", "known_error": "In our tests on 61 crystals, our DFT code and VASP agreed within 0.05 eV on a centre and 1 point on a share nine times in ten, but another choice of orbitals often changes a share by 10 to 60% of itself, and typically moves a centre by 0.1 eV, or by 0.3 for an early metal's d and 0.7 for a metal's p."}, "notes": ["Our DFT code projects the states on free atoms' orbitals, made orthogonal by Löwdin's method, and our own script averages over energy, so counts and shares are approximate.", "A shell's centre is the mean energy of the middle 80% of its filled states, over all its element's atoms, and its marks are the means around their 10% and 90% points. Its count includes its share of the bonds, so a formally empty shell has one too.", "In our tests against measurement (in arXiv:1505.05245 and arXiv:2007.11150), r²SCAN put the d states of Zn and Cd 1.6 to 3.2 eV too high.", "Energies are from the valence-band top, and states are counted down to −12 eV, or −17 for Cd 4d and P 3p. A shell may have gaps between its marks, so its centre is a mean and needn't be a level. Weight in a distant band can pull a mark far out, and the centre too.", "The shares of the highest filled and the lowest empty state are means over any states that are degenerate with them. Those within 0.3 eV can differ, since a flatter band nearby can outweigh that state.", "The remaining notes are on the crystal's structure and ground state.", "The gap in r²SCAN is typically 20 to 30% too narrow, by our tests."], "caution": "Some of these results are doubtful; see the notes after them.", "structure": {"cell": {"a": 7.436, "c": 18.166}, "sites": [["Cu", "3a", 0, 0, 0], ["Cu", "3a", 0, 0, 0.3834], ["Cd", "9b", 0.1265, 0.8735, 0.8541], ["P", "3a", 0, 0, 0.5119], ["P", "9b", 0.1663, 0.8337, 0.7111], ["P", "9b", 0.1713, 0.8287, 0.342], ["P", "9b", 0.1744, 0.8256, 0.2215]], "relaxed_in": "r²SCAN", "starting_structure": "a calculated one from the Materials Project"}, "values": {"filled_shells": {"Cu 3d": {"electrons_per_atom": 9.7, "centre_eV": -2.54, "lower_mark_eV": -3.8, "upper_mark_eV": -1.3}, "Cd 4d": {"electrons_per_atom": 10.0, "centre_eV": -8.59, "lower_mark_eV": -9.3, "upper_mark_eV": -8.1}, "P 3p": {"electrons_per_atom": 3.7, "centre_eV": -4.05, "lower_mark_eV": -9.5, "upper_mark_eV": -0.9}}, "shares_within_0.3_eV_of_the_valence_band_top_percent": {"P 3p": 54, "Cu 3d": 12, "Cd 4d": 1, "the rest": 33}, "shares_within_0.3_eV_of_the_conduction_band_bottom_percent": {"P 3p": 48, "Cu 3d": 4, "the rest": 47}, "shares_of_the_highest_filled_state_percent": {"P 3p": 52, "Cu 3d": 9, "Cd 4d": 1, "the rest": 38}, "shares_of_the_lowest_empty_state_percent": {"P 3p": 31, "Cu 3d": 3, "Cd 4d": 1, "the rest": 65}}, "ground_state": {"method": "r²SCAN", "program": "our DFT code", "energy_above_hull_meV_per_atom": 1, "magnetic_order": "none"}, "notes_on_the_results": {"notes": ["The rest of the states lies in shells that aren't named, such as most elements' outer s, or in no orbital, as between the atoms. At the conduction-band bottom it is so large that the named shells are a poor description. Most metals' empty p shells aren't projected on, so their neighbours' counts and shares take in part of that weight."]}, "run_times": {"this_property": ["Our DFT code, r²SCAN single point with density of states (15 atoms, 4×4×4 k-mesh, 9×9×9 k-mesh for the density of states): 33 s on 16 vCPUs (Intel Xeon)."]}}